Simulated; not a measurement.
{"formula": "Cs2CeInCl6", "space_group": "Pmmn", "property": "Bader charges", "method": {"name": "r²SCAN+U (U = 1 eV on Ce), with Bader's analysis of the density", "program": "our DFT code", "known_error": "In our tests on over 100 crystals, our DFT code's and VASP's mean charges of an element differed by 0.01 e in the median, and by about 0.3 e at most, in perchlorates, where our DFT code's match a calculation with all the electrons."}, "notes": ["A Bader charge is not an oxidation state: in a salt it's usually smaller, and in an alloy it also counts how the atoms share the space.", "Our own script averages the atoms' charges, and gives any maximum of the density on a bond between two like atoms of a non-metal or metalloid to those atoms.", "The remaining notes are on the crystal's structure and ground state.", "In our tests on UO₂, CeO₂ and CeF₃, the gap in r²SCAN+U was about 1 to 3 eV too narrow (against the measured gaps in Chen and Kaltsoyannis, J. Phys. Chem. C 126, 11426, 2022; Lukens et al., Chemical Science, 2023; and Itoh et al., Journal of Luminescence, 2009).", "r²SCAN+U can choose the wrong magnetic order, or give one to a crystal that really has none."], "caution": "The crystal's structure or ground state is in some doubt; see the notes after the results.", "values": {"mean_charges_e": {"Cs": 0.9, "Ce": 2.07, "In": 0.82, "Cl": -0.78}, "mean_basin_volumes_Å3": {"Cs": 41.1, "Ce": 19.8, "In": 31.2, "Cl": 36.5}}, "structure": {"origin_choice": 2, "cell": {"a": 7.849, "b": 11.473, "c": 8.686}, "sites": [["Cs", "4e", 0.25, 0.5259, 0.2032], ["Ce", "2a", 0.25, 0.25, 0.7854], ["In", "2b", 0.25, 0.75, 0.7178], ["Cl", "4e", 0.25, 0.0101, 0.7998], ["Cl", "4f", 0.0066, 0.25, 0.0181], ["Cl", "4f", 0.5109, 0.25, 0.5778]], "relaxed_in": "r²SCAN+U (U = 1 eV on Ce)", "starting_structure": "a calculated one from the Alexandria database"}, "ground_state": {"method": "r²SCAN+U", "program": "our DFT code", "energy_above_hull_meV_per_atom": 48, "magnetic_order": "ferromagnetic", "kind_of_order_is_decided_in_this_method": false}, "notes_on_the_results": {"notes": ["The basins leave out 10% of the cell, where the density is under 0.001 electrons per bohr³.", "The remaining notes are on the crystal's structure and ground state.", "The magnetic order is undecided, since the lowest states are too close to rank with confidence. The spins lie 7.8 Å or more apart and hardly couple, so they would be paramagnetic at all but the lowest temperatures."]}, "run_times": {"this_property": ["Our DFT code, r²SCAN+U single point with Bader charges (20 atoms, 72 k-points, spin-polarised): 32 s on 16 vCPUs (AMD EPYC)."]}}